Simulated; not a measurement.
{"formula": "Na2LiP3O9·4H2O", "space_group": "P-1", "property": "spin–orbit splittings at the band edges", "method": {"name": "r²SCAN with spin–orbit coupling", "program": "dft", "known_error": "In our tests on 11 semiconductors with no atom heavier than tellurium, r²SCAN's split-off energies were typically 5% under the measured ones (in Carrier and Wei, arXiv:cond-mat/0403409), while its gaps are usually too narrow, and its spin splittings have had only one test against measurement (Sakano et al., arXiv:1205.3005)."}, "notes": ["The bands, and so the gap, were made self-consistent with spin–orbit coupling, with no atom moved.", "The crystal has an inversion, which with time reversal keeps every level twofold, so no band's spins are split.", "Coordinates of k are in the reciprocal axes of the conventional cell.", "The remaining notes are on the crystal's structure and ground state.", "The gap in r²SCAN is typically 20 to 30% too narrow, by our tests."], "structure": {"cell": {"a": 6.88, "b": 9.333, "c": 9.785, "alpha": 94.95, "beta": 104.34, "gamma": 108.15}, "sites": [["Na", "2i", 0.0643, 0.4494, 0.3457], ["Na", "2i", 0.3124, 0.839, 0.5331], ["Li", "2i", 0.1268, 0.2409, 0.1145], ["H", "2i", 0.0317, 0.9505, 0.1366], ["H", "2i", 0.0728, 0.7194, 0.2078], ["H", "2i", 0.1799, 0.0583, 0.2795], ["H", "2i", 0.2383, 0.811, 0.8393], ["H", "2i", 0.241, 0.7123, 0.9554], ["H", "2i", 0.2937, 0.7063, 0.2322], ["H", "2i", 0.4112, 0.0623, 0.1804], ["H", "2i", 0.4663, 0.0489, 0.8235], ["P", "2i", 0.2255, 0.203, 0.5304], ["P", "2i", 0.3138, 0.2757, 0.8379], ["P", "2i", 0.4248, 0.5182, 0.6782], ["O", "2i", 0.0299, 0.2221, 0.442], ["O", "2i", 0.1426, 0.0508, 0.1752], ["O", "2i", 0.1417, 0.7329, 0.8764], ["O", "2i", 0.1605, 0.2387, 0.9251], ["O", "2i", 0.1818, 0.6983, 0.2789], ["O", "2i", 0.1887, 0.1682, 0.6834], ["O", "2i", 0.2654, 0.5812, 0.5987], ["O", "2i", 0.3139, 0.0917, 0.4733], ["O", "2i", 0.3351, 0.4443, 0.8047], ["O", "2i", 0.3463, 0.3864, 0.2631], ["O", "2i", 0.4195, 0.3662, 0.5826], ["O", "2i", 0.4449, 0.9426, 0.7886], ["O", "2i", 0.4724, 0.7405, 0.1124]], "relaxed_in": "r²SCAN", "starting_structure": "a measured one from the Crystallography Open Database"}, "values": {"r²SCAN_gap_without_the_coupling_eV": 5.94, "r²SCAN_gap_with_the_coupling_eV": 5.94, "valence_top_at": "zone-boundary point k = (0.5, 0, −0.5)", "conduction_bottom_at": "Γ", "valence_spin_splitting_meV": 0, "valence_spin_splitting_coefficient_α_eV_Å": 0, "conduction_spin_splitting_meV": 0, "conduction_spin_splitting_coefficient_α_eV_Å": 0}, "ground_state": {"method": "r²SCAN", "program": "dft", "energy_above_hull_meV_per_atom": 26, "magnetic_order": "none"}, "notes_on_the_results": {"notes": ["Without the coupling, neither edge is a threefold level that lies clear of the other bands, so no split-off energy is given."]}, "run_times": {"this_property": ["r²SCAN+SOC single point with band energies (54 atoms, 18 k-points, with a search for the band edges over many further k-points): 54 s on 16 vCPUs (AMD EPYC)."]}}